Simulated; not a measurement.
{"formula": "Mg3Au", "space_group": "P-3c1", "property": "shifts of the vibrations at Γ with pressure", "method": {"name": "harmonic modes at Γ, from force constants by perturbation theory in r²SCAN, in cells with 2% less and more volume, with the shape and atoms relaxed", "program": "The DFT code, with our own scripts for the modes and their slopes", "known_error": "In our only test on a metal, Sb, the slope was nearly twice the measured one, while in 14 insulators without moments, half of 62 measured slopes, all under 10 cm⁻¹ per GPa, were met within 0.4."}, "notes": ["A Grüneisen parameter is −d ln ν/d ln V, and a slope is that times the frequency over the bulk modulus, both at zero pressure and 0 K.", "A line whose frequency is imaginary or zero is given no shift.", "In our tests, two codes' Grüneisen parameters differed by up to 0.15 for lines above 170 cm⁻¹, and mostly by up to 0.4 for those from 90 to 150, and none under 90 was compared. For a line near 90 cm⁻¹ that pressure softens fast, they were −5.9 and −4.4.", "In our tests on 20 non-magnetic metals in r²SCAN, 1.5 times the k-points along each axis changed the highest line's Grüneisen parameter by 3% or less in 18, and by 10 and 14% in the other two.", "A negative frequency is an imaginary one.", "The k-points can move a metal's low modes far: in our tests a denser mesh raised one by half in one metal, and made a large imaginary one real in another.", "Wavevectors q are in the reciprocal axes of the conventional cell.", "The values leave out spin–orbit coupling."], "caution": "Some of these results are doubtful; see the notes after them.", "structure": {"cell": {"a": 8.058, "c": 8.49}, "sites": [["Mg", "2a", 0, 0, 0.25], ["Mg", "4d", "1/3", "2/3", 0.1848], ["Mg", "12g", 0.0536, 0.3662, 0.4216], ["Au", "6f", 0.661, 0, 0.25]], "relaxed_in": "r²SCAN", "starting_structure": "a measured one from the Crystallography Open Database"}, "values": {"highest_mode_slope_cm-1_per_GPa": 7.7, "highest_mode_gruneisen_parameter": 1.55, "least_gruneisen_parameter_of_modes_from_50_cm-1": 0.8, "modes": [{"frequency_cm-1": -7, "symmetry": "A2u", "allowed_in": "infrared", "gruneisen_parameter": null, "slope_cm-1_per_GPa": null, "kinetic_energy_and_motion": "Mg 94%"}, {"frequency_cm-1": -7, "symmetry": "A2g", "allowed_in": "neither Raman nor infrared", "gruneisen_parameter": null, "slope_cm-1_per_GPa": null, "kinetic_energy_and_motion": "Mg 76%, Au 24%"}, {"frequency_cm-1": 59, "symmetry": "Eg", "allowed_in": "Raman", "gruneisen_parameter": 1.6, "slope_cm-1_per_GPa": 1.5, "kinetic_energy_and_motion": "Au 94%"}, {"frequency_cm-1": 62, "symmetry": "A1u", "allowed_in": "neither Raman nor infrared", "gruneisen_parameter": 1.6, "slope_cm-1_per_GPa": 1.5, "kinetic_energy_and_motion": "Mg 71%, Au 29%"}, {"frequency_cm-1": 63, "symmetry": "Eu", "allowed_in": "infrared", "gruneisen_parameter": 1.4, "slope_cm-1_per_GPa": 1.4, "kinetic_energy_and_motion": "Au 90%"}, {"frequency_cm-1": 65, "symmetry": "Eg", "allowed_in": "Raman", "gruneisen_parameter": 1.7, "slope_cm-1_per_GPa": 1.8, "kinetic_energy_and_motion": "Au 92%"}, {"frequency_cm-1": 73, "symmetry": "Eu", "allowed_in": "infrared", "gruneisen_parameter": 1.7, "slope_cm-1_per_GPa": 1.9, "kinetic_energy_and_motion": "Au 94%"}, {"frequency_cm-1": 76, "symmetry": "Eg", "allowed_in": "Raman", "gruneisen_parameter": 1.6, "slope_cm-1_per_GPa": 1.9, "kinetic_energy_and_motion": "Au 97%"}, {"frequency_cm-1": 79, "symmetry": "A1g", "allowed_in": "Raman", "gruneisen_parameter": 2.1, "slope_cm-1_per_GPa": 2.5, "kinetic_energy_and_motion": "Au 90%"}, {"frequency_cm-1": 80, "symmetry": "A2g", "allowed_in": "neither Raman nor infrared", "gruneisen_parameter": 2.0, "slope_cm-1_per_GPa": 2.5, "kinetic_energy_and_motion": "Au 92%"}, {"frequency_cm-1": 88, "symmetry": "A1u", "allowed_in": "neither Raman nor infrared", "gruneisen_parameter": 1.2, "slope_cm-1_per_GPa": 1.7, "kinetic_energy_and_motion": "Au 69%, Mg 31%"}, {"frequency_cm-1": 90, "symmetry": "A2u", "allowed_in": "infrared", "gruneisen_parameter": 1.5, "slope_cm-1_per_GPa": 2.1, "kinetic_energy_and_motion": "Au 93%"}, {"frequency_cm-1": 90, "symmetry": "A2g", "allowed_in": "neither Raman nor infrared", "gruneisen_parameter": 1.2, "slope_cm-1_per_GPa": 1.7, "kinetic_energy_and_motion": "Au 77%, Mg 23%"}, {"frequency_cm-1": 113, "symmetry": "A2g", "allowed_in": "neither Raman nor infrared", "gruneisen_parameter": 0.8, "slope_cm-1_per_GPa": 1.5, "kinetic_energy_and_motion": "Mg 97%"}, {"frequency_cm-1": 119, "symmetry": "A1g", "allowed_in": "Raman", "gruneisen_parameter": 1.7, "slope_cm-1_per_GPa": 3.1, "kinetic_energy_and_motion": "Mg 90%"}, {"frequency_cm-1": 124, "symmetry": "Eu", "allowed_in": "infrared", "gruneisen_parameter": 1.8, "slope_cm-1_per_GPa": 3.5, "kinetic_energy_and_motion": "Mg 78%, Au 22%"}, {"frequency_cm-1": 135, "symmetry": "Eg", "allowed_in": "Raman", "gruneisen_parameter": 1.7, "slope_cm-1_per_GPa": 3.6, "kinetic_energy_and_motion": "Mg 99%"}, {"frequency_cm-1": 136, "symmetry": "A2u", "allowed_in": "infrared", "gruneisen_parameter": 1.6, "slope_cm-1_per_GPa": 3.5, "kinetic_energy_and_motion": "Mg 76%, Au 24%"}, {"frequency_cm-1": 150, "symmetry": "Eu", "allowed_in": "infrared", "gruneisen_parameter": 1.5, "slope_cm-1_per_GPa": 3.6, "kinetic_energy_and_motion": "Mg 95%"}, {"frequency_cm-1": 155, "symmetry": "Eg", "allowed_in": "Raman", "gruneisen_parameter": 1.7, "slope_cm-1_per_GPa": 4.1, "kinetic_energy_and_motion": "Mg 96%"}, {"frequency_cm-1": 167, "symmetry": "Eu", "allowed_in": "infrared", "gruneisen_parameter": 1.9, "slope_cm-1_per_GPa": 5.0, "kinetic_energy_and_motion": "Mg 97%"}, {"frequency_cm-1": 173, "symmetry": "A2g", "allowed_in": "neither Raman nor infrared", "gruneisen_parameter": 1.64, "slope_cm-1_per_GPa": 4.4, "kinetic_energy_and_motion": "Mg 97%"}, {"frequency_cm-1": 175, "symmetry": "A1u", "allowed_in": "neither Raman nor infrared", "gruneisen_parameter": 1.39, "slope_cm-1_per_GPa": 3.8, "kinetic_energy_and_motion": "Mg 99%"}, {"frequency_cm-1": 177, "symmetry": "A2u", "allowed_in": "infrared", "gruneisen_parameter": 1.18, "slope_cm-1_per_GPa": 3.3, "kinetic_energy_and_motion": "Mg 100%"}, {"frequency_cm-1": 179, "symmetry": "A1g", "allowed_in": "Raman", "gruneisen_parameter": 0.88, "slope_cm-1_per_GPa": 2.4, "kinetic_energy_and_motion": "Mg 100%"}, {"frequency_cm-1": 186, "symmetry": "Eu", "allowed_in": "infrared", "gruneisen_parameter": 1.93, "slope_cm-1_per_GPa": 5.6, "kinetic_energy_and_motion": "Mg 94%"}, {"frequency_cm-1": 199, "symmetry": "Eg", "allowed_in": "Raman", "gruneisen_parameter": 1.66, "slope_cm-1_per_GPa": 5.2, "kinetic_energy_and_motion": "Mg 99%"}, {"frequency_cm-1": 214, "symmetry": "A2u", "allowed_in": "infrared", "gruneisen_parameter": 1.47, "slope_cm-1_per_GPa": 4.9, "kinetic_energy_and_motion": "Mg 98%"}, {"frequency_cm-1": 220, "symmetry": "Eu", "allowed_in": "infrared", "gruneisen_parameter": 1.7, "slope_cm-1_per_GPa": 5.8, "kinetic_energy_and_motion": "Mg 98%"}, {"frequency_cm-1": 229, "symmetry": "Eg", "allowed_in": "Raman", "gruneisen_parameter": 1.67, "slope_cm-1_per_GPa": 6.0, "kinetic_energy_and_motion": "Mg 96%"}, {"frequency_cm-1": 230, "symmetry": "A2g", "allowed_in": "neither Raman nor infrared", "gruneisen_parameter": 1.38, "slope_cm-1_per_GPa": 4.9, "kinetic_energy_and_motion": "Mg 99%"}, {"frequency_cm-1": 244, "symmetry": "Eu", "allowed_in": "infrared", "gruneisen_parameter": 1.77, "slope_cm-1_per_GPa": 6.7, "kinetic_energy_and_motion": "Mg 98%"}, {"frequency_cm-1": 244, "symmetry": "Eg", "allowed_in": "Raman", "gruneisen_parameter": 1.46, "slope_cm-1_per_GPa": 5.6, "kinetic_energy_and_motion": "Mg 99%"}, {"frequency_cm-1": 248, "symmetry": "A1g", "allowed_in": "Raman", "gruneisen_parameter": 1.46, "slope_cm-1_per_GPa": 5.7, "kinetic_energy_and_motion": "Mg 100%"}, {"frequency_cm-1": 250, "symmetry": "Eg", "allowed_in": "Raman", "gruneisen_parameter": 1.77, "slope_cm-1_per_GPa": 6.9, "kinetic_energy_and_motion": "Mg 97%"}, {"frequency_cm-1": 252, "symmetry": "A1u", "allowed_in": "neither Raman nor infrared", "gruneisen_parameter": 1.62, "slope_cm-1_per_GPa": 6.3, "kinetic_energy_and_motion": "Mg 100%"}, {"frequency_cm-1": 252, "symmetry": "A2u", "allowed_in": "infrared", "gruneisen_parameter": 1.53, "slope_cm-1_per_GPa": 6.0, "kinetic_energy_and_motion": "Mg 98%"}, {"frequency_cm-1": 257, "symmetry": "A2g", "allowed_in": "neither Raman nor infrared", "gruneisen_parameter": 1.56, "slope_cm-1_per_GPa": 6.3, "kinetic_energy_and_motion": "Mg 99%"}, {"frequency_cm-1": 262, "symmetry": "A1u", "allowed_in": "neither Raman nor infrared", "gruneisen_parameter": 1.67, "slope_cm-1_per_GPa": 6.8, "kinetic_energy_and_motion": "Mg 100%"}, {"frequency_cm-1": 270, "symmetry": "Eu", "allowed_in": "infrared", "gruneisen_parameter": 1.73, "slope_cm-1_per_GPa": 7.3, "kinetic_energy_and_motion": "Mg 98%"}, {"frequency_cm-1": 279, "symmetry": "Eg", "allowed_in": "Raman", "gruneisen_parameter": 1.58, "slope_cm-1_per_GPa": 6.9, "kinetic_energy_and_motion": "Mg 99%"}, {"frequency_cm-1": 279, "symmetry": "Eu", "allowed_in": "infrared", "gruneisen_parameter": 1.65, "slope_cm-1_per_GPa": 7.2, "kinetic_energy_and_motion": "Mg 99%"}, {"frequency_cm-1": 291, "symmetry": "A1g", "allowed_in": "Raman", "gruneisen_parameter": 1.63, "slope_cm-1_per_GPa": 7.4, "kinetic_energy_and_motion": "Mg 100%"}, {"frequency_cm-1": 293, "symmetry": "Eg", "allowed_in": "Raman", "gruneisen_parameter": 1.58, "slope_cm-1_per_GPa": 7.2, "kinetic_energy_and_motion": "Mg 99%"}, {"frequency_cm-1": 307, "symmetry": "Eu", "allowed_in": "infrared", "gruneisen_parameter": 1.54, "slope_cm-1_per_GPa": 7.4, "kinetic_energy_and_motion": "Mg 100%"}, {"frequency_cm-1": 318, "symmetry": "Eg", "allowed_in": "Raman", "gruneisen_parameter": 1.55, "slope_cm-1_per_GPa": 7.7, "kinetic_energy_and_motion": "Mg 100%"}], "bulk_modulus_GPa": 64, "percent_change_of_axes_for_1_percent_of_volume": {"a": 0.33, "c": 0.34}}, "ground_state": {"method": "r²SCAN", "program": "dft", "energy_above_hull_meV_per_atom": 0, "magnetic_order": "none"}, "notes_on_the_results": {"notes": ["If it's really a metal, free electrons largely hide the infrared lines.", "The lowest frequency is too near zero to tell whether the crystal would distort, since for such a vibration a real one under 27 cm⁻¹ can't be told from an imaginary one.", "Its harmonic spectrum, by frozen waves, leaves it unsettled whether any mode is imaginary. The lowest came out at 13i cm⁻¹ at q = (0, 0, 1/3)."]}, "run_times": {"this_property": ["r²SCAN relaxation in a fixed cell, 7 runs (24 atoms, 180 k-points): from 12 s (1 step) to 42 s (3 steps) on 16 vCPUs, summing to 2.6 min.", "r²SCAN DFPT Γ-point phonons with their ground state, 3 runs (24 atoms, 180 k-points): 42 to 83 min each on 16 vCPUs, summing to 2.8 h.", "Together these used 45 vCPU-hours."]}}